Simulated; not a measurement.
{"formula": "CsRbCa2Bi2", "space_group": "P4mm", "property": "refractive index and optical absorption", "method": {"name": "r²SCAN+rVV10 by independent particles, moved to HSE06's gap, without excitons, local fields, phonons or spin–orbit coupling", "program": "dft", "known_error": "In our tests on 54 crystals with direct gaps over 1.2 eV, it missed the refractive index measured below the gap by 3% on average, while Abbe numbers were about a quarter too high, and absorption near the edge was often only half the measured."}, "notes": ["If p, d or f levels of Bi form a band edge, spin–orbit coupling mixes them, which can shrink the spread between polarisations.", "The onsets share the error of HSE06's gap. In our tests on 56 compounds of Tl, Pb or Bi, HSE06 without spin–orbit coupling missed the measured gap by 0.5 eV on average, and was usually too wide.", "The remaining notes are on the crystal's structure and ground state.", "Without spin–orbit coupling, the gap in r²SCAN+rVV10 of a compound of Pb, Bi or Po can be far wider than the real one, as it is in PbTe and Bi₂Te₃.", "With spin–orbit coupling a gap in r²SCAN+rVV10 is usually too narrow, so it needn't be nearer the real one than the gap without."], "caution": "Some of these results are doubtful; see the notes after them.", "structure": {"cell": {"a": 5.454, "c": 8.739}, "sites": [["Cs", "1a", 0, 0, 0], ["Rb", "1b", 0.5, 0.5, 0.2725], ["Ca", "2c", 0.5, 0, 0.6345], ["Bi", "1a", 0, 0, 0.4396], ["Bi", "1b", 0.5, 0.5, 0.8306]], "relaxed_in": "r²SCAN+rVV10", "starting_structure": "a calculated one from the Open Quantum Materials Database"}, "values": {"refractive_index_at_long_wavelengths": 2.61, "electronic_permittivity": 6.8, "refractive_index_at_589_nm": 3.28, "refractive_index_at_589_nm_by_polarisation": {"across c": 3.22, "along c": 3.38}, "birefringence_at_long_wavelengths": 0.018, "birefringence_at_589_nm": 0.156, "abbe_number": null, "onset_of_direct_absorption_at_1_per_μm_eV": 1.75, "onset_above_band_gap_eV": 0.21, "onset_of_direct_absorption_at_10_per_μm_eV": 2.33, "direct_absorption_at_589_nm_per_μm": 4.4, "efficiency_of_an_ideal_solar_cell_0.5_μm_thick_by_direct_absorption_percent": 23.9}, "ground_state": {"method": "r²SCAN+rVV10", "program": "dft", "energy_above_hull_meV_per_atom": 3, "magnetic_order": "none"}, "notes_on_the_results": {"notes": ["Every transition is moved up by 0.10 eV, which makes the least direct gap 1.68 eV, as in HSE06. The band gap in HSE06 is 1.54 eV, and without phonons nothing is absorbed between the two.", "The transition across r²SCAN+rVV10's least direct gap, at Γ, is allowed: its Kane energy 2|p|²/m is 3.60 eV, as a mean over polarisations (5.4 across c and 0.00 along c). That is summed over the 2 transitions within about 0.03 eV of the lowest. Another strong transition lies only 0.08 eV higher, and isn't counted.", "Some polarisation reaches 1 per μm at 1.72 eV, and at 1.91 eV all of them do, a spread of 0.19 eV. By axis, it is first reached at 1.72 eV across c and 1.91 eV along c.", "Up to 9 eV, the mean ε₂, smoothed by 0.1 eV, has peaks of 13 at 3.0 eV and 2.4 at 7.7 eV.", "Light of 589 nm lies above the direct gap, so the index there is the real part of a complex one, which we haven't tested and which can change fast with the wavelength. The mean index rises by 0.5454 from 656 to 486 nm, for an Abbe number of 4.2, which doesn't count, since the crystal absorbs at or near those wavelengths.", "Sunlight (AM1.5G) offers 27.6 mA/cm² above the band gap of 1.54 eV, of which a film 500 nm thick on a mirror, with no reflection at its front, absorbs 21.0 by direct transitions. With only the radiative loss of a perfect absorber with that gap, a film's efficiency would be 23.9%.", "Spin–orbit coupling, which is left out, narrows the least direct gap by 0.45 eV, and may move the onsets by as much. The absorption at 589 nm could then be much stronger. A solar cell's efficiency could be far from this one."]}, "run_times": {"this_property": ["HSE06 single point with band energies (6 atoms, 75 k-points, bands at 6 k-points): 18 s on 16 vCPUs (Intel Xeon).", "r²SCAN+rVV10 single point with independent-particle optics (6 atoms, 64 k-points, 88 bands, k·p interpolation between the k-points): 61 s on 4 vCPUs (Intel Xeon).", "r²SCAN+rVV10 single point with independent-particle optics (6 atoms, 64 k-points, 1 k-point for the optics, 25 empty bands): 28 s on 4 vCPUs (Intel Xeon).", "Together these used 11 vCPU-minutes."]}}